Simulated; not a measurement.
{"step": "CH2C* → CHC* + H*", "face": "TiSi(210)", "about": "Part of a network of reactions for the thermal atomic layer deposition of TiSi on itself. The slab was cut from the crystal at rev-vdW-DF2's lattice (a = 6.520, b = 3.632, c = 4.994 Å), and is 8.2 Å thick, with its lowest 56% of atoms held and Si outermost. In rev-vdW-DF2 it had the lowest surface energy of 38 endings of 9 low-index faces that aren't polar, each in its smallest cell, at chemical potentials midway between those of the film's equilibria with its two neighbouring solids. In rev-vdW-DF2's tests of this slab with Cl, CO and an adatom, a finer k-mesh than the energies' moved an energy of adsorption by up to 0.005 eV (0.3%), a wider cell (where the site was the same) by 0.006 eV (0.4%), and more held layers by 0.03 eV (1.6%), where the percentages are of those energies' mean size.", "method": "Plane-wave PAW DFT in our DFT code. rev-vdW-DF2 made the structures and vibrations, from starts that learned potentials proposed, and r²SCAN+rVV10, optB88-vdW and RPBE are single points on those structures. optB88-vdW is close kin to rev-vdW-DF2, so their agreement shows little, and RPBE has no dispersion, so it binds large fragments too weakly. A star marks what is adsorbed. Each fragment is alone in its cell on a clean face, where a film that grows is crowded and rough. Energies are electronic, with no zero-point energy unless they say so. The slab is Ti32Si32, with its lowest 36 atoms held, in a cell of 0.97 nm² by 25 Å, with a dipole correction. Its k-mesh is 2×2 shifted for structures and 3×3 shifted for energies, which are extrapolated from a Gaussian smearing of 0.2 eV. Each energy had a search for lower electronic states. rev-vdW-DF2's also tested for a magnet, and the other methods have spin only where it found one. Wavenumbers are with the slab held still, so by the reduced mass the stretch of a bond to one of its atoms is too low, by up to about half where that atom is much the lighter. Reactants and products are each at their lowest found, and apart, from runs that aren't among those timed here. Atoms count as bonded within 1.22 times the sum of their covalent radii plus 0.1 Å, and hollows of different stacking aren't told apart.", "search": "The learned potential PET-MAD began 18 scans and 40 guesses with the bonds half made, and refined the lowest, which it also tried at 24 other places. Another learned potential climbed from 32 copies of the lowest tops. DFT tried 4 of the lowest paths, and a lower one may exist. Moves between sites and conformers are taken to be faster than the step. One calculator jumped between all these structures, which is the likely cause of any warning on its trajectory's energy.", "known_errors": ["Against 15 barriers of small molecules on Ru, Rh, Ir and NiAl, derived from measurements (three are those of functionals that match molecular beams, one of them RPBE), the mean absolute error was 0.41 eV (46% of the mean size) in rev-vdW-DF2, 0.50 (55%) in r²SCAN+rVV10, 0.35 (39%) in optB88-vdW and 0.16 (18%) in RPBE. On average rev-vdW-DF2 put the 7 from the gas 0.56 eV (77%) too low, the 5 splittings on the surface 0.29 eV (31%) too low and the 3 recombinations 0.28 eV (22%) too high. In rev-vdW-DF2, 29 differences between them of over 0.2 eV (0.87 on average) were 58% off, and 86% had the right sign. So rev-vdW-DF2 missed our pass mark (0.2 eV and 25%, with differences under 50% off and 85% right in sign). RPBE met it. Trends between faces are barely tested. No measured case had a halogen, a precursor or a large ligand, or was on Mo or a silicide.", "A random 162 steps were searched again on PET-MAD alone, about three times as hard and from another seed. In rev-vdW-DF2 its top was over 0.1 eV lower (about 14% of a typical barrier) in 24, and that much higher in 11. Only 10 of the lower ones were converged saddles that lead to the products, and those were at most 0.5 eV lower.", "As a test of the program alone, VASP made r²SCAN+rVV10 single points on the same structures for 1099 steps of smaller fragments without spin. Its barriers differed from our DFT code's by a mean 0.004 eV (0.6% of their mean size), and by at most 0.03."], "outcome": "The top is a saddle that was converged on DFT's forces, with a negative curvature along its mode. DFT relaxations from its two sides gave the structures before and after it. Those could stop at 0.05 eV/Å, so either may be a shelf and no true minimum.", "top_above_the_reactants_eV": {"rev-vdW-DF2": 1.02, "r²SCAN+rVV10": 1.06, "optB88-vdW": 1.11, "RPBE": 1.17, "range": "0.15 eV, 14% of their mean size (0.09 eV without RPBE)"}, "reaction_energy_eV": {"rev-vdW-DF2": 0.31, "r²SCAN+rVV10": 0.31, "optB88-vdW": 0.38, "RPBE": 0.53, "range": "0.22 eV, 58% of their mean size (0.07 eV without RPBE)", "signs": "agree"}, "rates": {"about": "By transition-state theory, at kT/h over the highest in free energy of the top and the two sides, with no tunnelling, diffusion or count of equivalent paths. Where two fragments meet, a constant is per site, and is to be multiplied by both coverages. The adsorbate's atoms vibrate harmonically on a rigid slab, with imaginary modes and those under 50 cm⁻¹ raised to that, which understates the entropy of what is loosely bound.", "°C": [200, 300, 400], "forward": {"rev-vdW-DF2_zero_point_change_to_the_top_eV": -0.15, "rev-vdW-DF2_prefactor_over_the_top_at_300_°C_per_s": "7.3e+12", "log10_rate_constant_per_s": {"rev-vdW-DF2": [3.5, 5.2, 6.4], "r²SCAN+rVV10": [3.1, 4.8, 6.1], "optB88-vdW": [2.6, 4.4, 5.7], "RPBE": [1.9, 3.9, 5.3], "range": [1.6, 1.3, 1.1], "range_without_RPBE": [0.9, 0.8, 0.7]}}, "backward": {"rev-vdW-DF2_zero_point_change_to_the_top_eV": -0.03, "rev-vdW-DF2_prefactor_over_the_top_at_300_°C_per_s": "1.7e+13", "log10_rate_constant_per_s": {"rev-vdW-DF2": [5.9, 7.3, 8.2], "r²SCAN+rVV10": [5.5, 6.9, 7.9], "optB88-vdW": [5.8, 7.1, 8.1], "RPBE": [6.6, 7.9, 8.7], "range": [1.1, 1.0, 0.8], "range_without_RPBE": [0.4, 0.4, 0.3]}}}, "in_rev-vdW-DF2": {"apart": {"CH2C*": "C to 1 Si and 2 Ti; C to 1 Ti", "CHC*": "C to 1 Si and 2 Ti (×2)", "H*": "H to 1 Si and 2 Ti"}, "along_the_path": {"before": {"eV_against_the_top_on_the_structures_mesh": -0.32, "parting_C2–H3_Å": 1.16, "bonded": "C to 1 Si and 2 Ti; C to 1 Ti; H to 1 Ti"}, "top": {"eV_against_the_top_on_the_structures_mesh": 0.0, "parting_C2–H3_Å": 1.56, "bonded": "C to 1 Si and 2 Ti; C to 2 Ti; H to 1 Ti"}, "after": {"eV_against_the_top_on_the_structures_mesh": -0.52, "parting_C2–H3_Å": 2.76, "bonded": "C to 1 Si and 2 Ti (×2); H to 1 Si and 2 Ti"}}, "at_the_top": {"bonds_to_the_slab_Å": {"C1–Si(s)": [1.79], "C1–Ti(s)": [2.23, 2.29], "C2–Ti(s)": [2.21, 2.5], "H3–Ti(s)": [1.79]}, "own_bonds_Å": {"C1–C2": 1.33, "C2–H4": 1.09}, "bader_charge_e": -1.7, "bader_charges_e": {"C1": -1.2, "C2": -0.38, "H3": -0.24, "H4": 0.11}, "work_function_eV": {"clean": 4.59, "with_it": 4.41}, "d_band_centre_of_the_bonded_atoms_when_clean_eV": 1.05, "largest_move_of_a_slab_atom_Å": 0.26, "wavenumbers_cm-1": "917i 175 298 357 462 507 664 695 998 1484 1586 3096", "structure_Å": "C1 0.00 0.00 0.91; C2 -0.66 -1.13 1.14; H3 -2.14 -1.43 0.70; H4 -0.66 -1.89 1.91; Ti(s) 0.95 -1.22 -0.77; Ti(s) -1.85 0.01 -0.34; Si(s) 0.31 1.54 0.07"}}, "run_times": ["a search for a fragment's poses with the learned potential PET-MAD (68 atoms): 112 s on 16 vCPUs (AMD EPYC).", "a search for a step's saddles with the learned potential PET-MAD (68 atoms): 583 s on 16 vCPUs (AMD EPYC).", "rev-vdW-DF2 search for a saddle and its ends in our DFT code, with the learned potential PET-MAD choosing the steps, 2 runs (68 atoms): 221 to 457 s each on 16 vCPUs (AMD EPYC).", "rev-vdW-DF2 relaxation of a slab in our DFT code (64 atoms): 52 s on 16 vCPUs (Intel Xeon).", "rev-vdW-DF2 single point on a slab in our DFT code, with a search for lower electronic states, 3 runs (64 to 68 atoms): 60 to 227 s each on 16 vCPUs (AMD EPYC, Intel Xeon).", "r²SCAN+rVV10 single point on a slab in our DFT code, with a search for lower electronic states, 2 runs (64 to 68 atoms): 222 to 346 s each on 16 vCPUs (Intel Xeon).", "optB88-vdW single point on a slab in our DFT code, with a search for lower electronic states, 2 runs (64 to 68 atoms): 32 to 72 s each on 16 vCPUs (AMD EPYC, Intel Xeon).", "RPBE single point on a slab in our DFT code, with a search for lower electronic states, 2 runs (64 to 68 atoms): 32 to 59 s each on 16 vCPUs (Intel Xeon).", "searches for saddles and their ends with a learned potential, and not DFT (68 atoms): 21 s on one shared H100.", "rev-vdW-DF2 force constants of an adsorbate by finite differences in our DFT code (68 atoms): 254 s on 16 vCPUs (AMD EPYC)."]}